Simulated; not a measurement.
{"material": "amorphous Hf₆₀Ba₃₅Sc₅ oxide", "nominal_atomic_percent": {"Ba": 13.33, "Hf": 22.86, "O": 61.9, "Sc": 1.9}, "how_its_cells_were_made": "The learned potential PET-MAD-S 1.6 cooled 6 melts of about 101 atoms (starting temperature 4500 K) at 99 K/ps, with its pressure corrected to DFT's, to 45% of their starting temperature, and then to 300 K in a few ps. VASP, in r²SCAN+rVV10 without spin, then relaxed each glass's atoms and volume at 0 K. Springs kept the hot anions from pairing. So fast a quench leaves more disorder than a real glass has, and the composition may really crystallise or unmix.", "cell": "Number 1 of 6. One cell's values scatter about the glass's.", "atoms_in_the_cell": {"Ba": 13, "Hf": 23, "O": 62, "Sc": 2}, "structure": {"method": "A learned potential's quench, last relaxed in r²SCAN+rVV10 by our DFT code.", "cubic_cell_side_angstrom": 11.646, "positions_angstrom": {"Ba": [[0.4, 6.05, 4.18], [2.44, 4.03, 8.7], [6.8, 10.24, 4.1], [3.4, 7.86, 3.19], [8.57, 2.95, 4.16], [10.62, 10.64, 9.82], [8.48, 6.05, 10.24], [3.63, 3.75, 3.42], [10.86, 10.05, 4.49], [7.31, 8.84, 7.96], [2.67, 0.15, 3.72], [6.52, 0.74, 9.81], [4.29, 7.35, 9.83]], "Hf": [[0.43, 3.36, 1.56], [7.28, 8.6, 0.59], [4.82, 10.43, 0.89], [8.77, 11.19, 1.19], [4.96, 5.74, 6.01], [3.77, 10.69, 6.92], [1.9, 9.34, 0.6], [6.36, 5.71, 2.55], [10.25, 3.92, 7.74], [10.72, 7.13, 7.27], [6.7, 4.12, 7.98], [0.98, 0.98, 6.91], [10.57, 8.66, 1.34], [8.96, 2.65, 11.3], [0.06, 7.02, 10.13], [2.77, 5.43, 0.4], [2.7, 1.73, 0.21], [2.17, 8.1, 6.71], [9.46, 5.74, 1.94], [2.99, 11.31, 9.83], [6.12, 1.72, 2.1], [4.97, 1.9, 6.03], [9.08, 0.6, 6.96]], "O": [[10.25, 7.36, 2.85], [9.07, 2.6, 6.69], [1.06, 7.62, 8.33], [7.93, 0.85, 2.5], [8.21, 11.17, 8.31], [8.73, 4.39, 0.62], [3.86, 8.74, 7.63], [2.75, 7.45, 0.69], [4.78, 5.53, 1.23], [8.99, 0.59, 11.14], [2.96, 6.54, 5.82], [3.15, 10.07, 2.0], [5.57, 8.68, 1.75], [10.43, 5.36, 6.17], [9.49, 3.15, 9.47], [0.57, 0.62, 5.09], [4.0, 4.51, 10.68], [10.54, 6.62, 0.27], [6.19, 2.21, 7.55], [0.8, 8.78, 2.22], [6.76, 4.02, 9.98], [1.71, 11.42, 11.53], [4.07, 3.73, 5.97], [1.93, 11.05, 8.07], [1.66, 3.54, 11.62], [6.68, 4.55, 5.88], [8.37, 5.24, 7.77], [10.61, 10.69, 1.72], [11.03, 5.53, 8.81], [0.34, 2.84, 7.42], [10.9, 0.06, 7.45], [5.16, 5.41, 8.01], [4.98, 5.95, 3.94], [10.69, 4.35, 2.78], [6.69, 7.99, 10.42], [8.16, 5.59, 3.66], [1.69, 1.95, 2.09], [5.16, 11.64, 2.44], [6.79, 10.64, 0.34], [0.26, 8.79, 11.18], [2.63, 9.68, 5.46], [6.44, 3.79, 2.37], [4.62, 11.13, 8.68], [5.59, 2.02, 4.16], [10.13, 7.98, 9.02], [10.65, 2.42, 0.64], [0.28, 8.0, 5.86], [8.77, 11.44, 5.26], [6.38, 7.21, 6.0], [8.4, 9.41, 2.28], [7.65, 6.7, 1.27], [9.14, 9.27, 11.55], [3.08, 1.09, 6.38], [6.92, 2.23, 0.29], [1.76, 5.01, 2.15], [9.1, 7.83, 6.35], [2.64, 1.67, 9.82], [3.56, 9.61, 10.94], [1.73, 5.99, 10.41], [5.28, 11.41, 5.88], [4.31, 0.43, 11.37], [4.32, 2.58, 1.18]], "Sc": [[8.09, 6.13, 5.76], [5.6, 3.92, 0.03]]}}, "density": {"method": "The volume that VASP's r²SCAN+rVV10 gave after the learned potential's quench.", "known_error": "It was 4% from the measured density (root mean square) in 45 oxide glasses and dense films.", "g_per_cm3": 7.33}, "thermal_conductivity": {"method": "Calculated by the harmonic theory of Allen and Feldman, in r²SCAN+rVV10 without spin, by our plane-wave PAW DFT code. That relaxed the cell's atoms again at its volume, to 0.003 eV/Å, and found its force constants by perturbation theory, at 500 eV and Γ. They were interpolated to 4×4×4 wavevectors, with the long-ranged forces of the Born charges. A mode's diffusivity sums its couplings to the others by the heat flux, and we gave that sum's delta function a Gaussian's standard deviation of 0.92 meV, which is four spacings of the lower half of the modes. The modes have Bose–Einstein statistics, and the structure is frozen at every temperature. Anharmonicity, the long free paths of sound waves, any electrons' heat and a film's interfaces are left out.", "known_error": "It usually reads low, and it failed its check on films. For about 55 bulk oxide glasses at room temperature, it gave a median 0.8 of the measured value, and 0.65 to 1.1 for eight in ten. About a quarter of those were measured as diffusivities, which we multiplied by our own heat capacities. For 19 oxide and nitride films the median was 0.8 too, but that range was 0.5 to 1.6, and it predicted the changes between one laboratory's films no better than assuming none. In–Zn and In–Ga–Zn oxides read 0.45 to 0.75, and no oxide of Hf or Zr could be checked. Other temperatures are nearly unchecked, and the cold values can be much lower still, as Si₃N₄'s was at 100 K.", "at_300_k_w_per_m_k": 0.592, "along_x_y_and_z_at_300_k_w_per_m_k": [0.602, 0.581, 0.594], "by_temperature_w_per_m_k": {"100 K": 0.328, "150 K": 0.429, "200 K": 0.503, "250 K": 0.555, "300 K": 0.592, "400 K": 0.637, "500 K": 0.661, "600 K": 0.676}}, "dielectric_response": {"method": "Perturbation theory in r²SCAN+rVV10 by our DFT code, on a shifted 2×2×2 mesh, with the ions' part from the harmonic modes at Γ. One soft mode can dominate that part in a cell.", "known_error": "These weren't themselves checked against measurements. In 356 oxide cells both constants were a median 2% above those of a method in VASP, whose static constant erred by about 25% against measured oxides. That one was 1.6 to 1.8 times too high for five of nine films with much La or Zr, and only 0.4 to 0.6 of the four highest measured constants, those of Nb₂O₅, SrTa₂O₆, LaLuO₃ and a bismuth borate.", "electronic_dielectric_constant": 3.79, "static_dielectric_constant": 18.9, "mean_born_charges_e": {"Ba": 2.78, "Hf": 4.62, "O": -2.41, "Sc": 3.49}}, "run_times": ["r²SCAN+rVV10 relaxation, perturbation theory with a field and Allen–Feldman sums in our DFT code (100 atoms): 949 s on 16 vCPUs (AMD EPYC)."]}